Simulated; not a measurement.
{"formula": "La2Pd5Cu2In", "space_group": "P4/mbm", "property": "relaxed structure and formation energy", "method": {"name": "r²SCAN", "program": "dft", "known_error": "On alloys and other crystals with few anions or none in our tests, it missed measured formation enthalpies by 0.05 eV per atom and volumes by 1.5% on average. Its competing phases and elements may have used any of our builds. Put on one zero, their energies agreed within 0.13 meV per atom in nine of ten, but about one magnetic run in fifty ended in another state."}, "notes": ["A learned potential took the relaxation's first steps, and DFT finished it. No distortion of lower symmetry was looked for, except any that an order of spins or orbitals brings, so the crystal may be unstable against one.", "The hull is built from a list of measured and predicted phases of these elements, in the same method. Most of those were relaxed by a learned potential and then loosely by DFT, which in a few left the potential's cell as it was.", "In our tests the cohesive energies of 22 transition metals missed by 0.4 eV per atom on average, and a compound carries its elements' errors in proportion.", "The states at the Fermi level are averaged over about 0.1 eV.", "A label such as Pd1 counts that element's sites, in the structure's order.", "The formation energy is relative to double hcp La, fcc Pd (ferromagnetic in r²SCAN, unlike the real metal; the moments lower that metal by about 10 meV per Pd atom), fcc Cu and tetragonal In.", "Our list of phases has no other structure of this formula, so none was compared."], "structure": {"cell": {"a": 9.706, "c": 3.879}, "sites": [["La", "4g", 0.1763, 0.6763, 0], ["Pd", "2c", 0, 0.5, 0.5], ["Pd", "8j", 0.0657, 0.2098, 0.5], ["Cu", "4g", 0.3787, 0.8787, 0], ["In", "2a", 0, 0, 0]], "relaxed_in": "r²SCAN", "before_relaxation": {"source": "a calculated one from the Alexandria database", "space_group": "P4/mbm", "cell": {"a": 9.772, "c": 3.927}, "sites": [["La", "4g", 0.1758, 0.6758, 0], ["Pd", "2c", 0, 0.5, 0.5], ["Pd", "8j", 0.0665, 0.2091, 0.5], ["Cu", "4g", 0.3786, 0.8786, 0], ["In", "2a", 0, 0, 0]]}}, "values": {"formation_energy_eV_per_atom": -0.665, "energy_above_hull_meV_per_atom": 19, "cohesive_energy_eV_per_atom": 4.52, "band_gap_eV": 0.0, "states_at_fermi_level_per_eV_per_atom": 0.33, "unenhanced_sommerfeld_coefficient_mJ_per_K2_per_mol_of_atoms": 0.77, "density_g_per_cm3": 9.56, "volume_Å3_per_atom": 18.27, "magnetic_order": "none", "dimensions_of_bonding": 3, "is_polar": false, "nearest_neighbours_Å": {"Pd–Cu": 2.56, "La–Cu": 2.78, "Pd–In": 2.88}, "neighbours": {"La": "3 Cu (1 at 2.78 and 2 at 2.94 Å), 10 Pd (2 at 3.10, 4 at 3.18 and 4 at 3.24 Å), 2 In at 3.58 Å and 2 La at 3.88 Å", "Pd1": "4 Cu at 2.56 Å, 4 Pd at 2.89 Å and 4 La at 3.10 Å", "Pd2": "2 Cu at 2.60 Å (97° apart), 2 In at 2.88 Å, 4 Pd (1 at 2.89, 2 at 3.02 and 1 at 3.08 Å) and 4 La (2 at 3.18 and 2 at 3.24 Å)", "Cu": "6 Pd (2 at 2.56 and 4 at 2.60 Å) and 3 La (1 at 2.78 and 2 at 2.94 Å)", "In": "8 Pd at 2.88 Å and 4 La at 3.58 Å"}, "shortest_distances_of_other_pairs_Å": {"Cu–Cu": 3.33, "Cu–In": 3.86, "In–In": 3.88}, "lowest_mixture_of_other_formulas": [{"formula": "LaPd2Cu3", "space_group": "Cmmm", "share_of_atoms": 0.4, "formation_energy_eV_per_atom": -0.465, "structure_is_by_analogy": true}, {"formula": "La4Pd12In", "space_group": "Im-3m", "share_of_atoms": 0.324, "formation_energy_eV_per_atom": -0.834, "structure_is_from": "Alexandria"}, {"formula": "LaPd3In2", "space_group": "Pnma", "share_of_atoms": 0.143, "formation_energy_eV_per_atom": -0.795, "structure_is_by_analogy": true}, {"formula": "LaPd2In", "space_group": "P6_3/mmc", "share_of_atoms": 0.133, "formation_energy_eV_per_atom": -0.85, "structure_is_from": "the Materials Project"}], "energy_above_that_mixture_meV_per_atom": 19}, "notes_on_the_results": {"notes": ["No lower state came from starting with parallel spins."]}, "run_times": {"relaxation_and_ground_state": ["The learned potential PET-MAD, first guess at the structure, which DFT may not use (20 atoms): 13 s on 4 vCPUs (Intel Xeon).", "r²SCAN single point, 4 runs (20 atoms): from 29 s (90 k-points, light settings) to 56 s (90 k-points, spin-polarised, light settings) on 4 vCPUs (Intel Xeon), summing to 2.9 min.", "r²SCAN single point (20 atoms, 252 k-points): 13 s on 16 vCPUs (AMD EPYC).", "r²SCAN relaxation (20 atoms, 108 k-points, 4 steps): 26 s on 16 vCPUs (Intel Xeon).", "r²SCAN single point with band energies (20 atoms, 112 k-points, bands at 90 k-points): 17 s on 16 vCPUs (AMD EPYC).", "Together these used 27 vCPU-minutes."]}}